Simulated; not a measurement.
{"formula": "Ag2CuBrCl3", "space_group": "R-3m", "property": "relaxed structure and formation energy", "method": {"name": "r²SCAN+U (U = 3 eV on Cu)", "program": "dft", "known_error": "On oxides, oxysalts and halides of mono- and divalent Cu in our tests, each left out of the fit of its elements' energies, it missed measured formation enthalpies by 0.02 eV per atom on average. Its competing phases and elements may have used any of our builds. Put on one zero, their energies agreed within 0.13 meV per atom in nine of ten, but about one magnetic run in fifty ended in another state."}, "notes": ["A learned potential took the relaxation's first steps, and DFT finished it. No distortion of lower symmetry was looked for, except any that an order of spins or orbitals brings, so the crystal may be unstable against one.", "The hull is built from a list of measured and predicted phases of these elements, in the same method. Most of those were relaxed by a learned potential and then loosely by DFT, which in a few left the potential's cell as it was.", "The energies of the metals with a U, and of O₂, F₂ and Cl₂, each have a shift that is fitted to measured formation enthalpies.", "The states at the Fermi level are averaged over about 0.1 eV.", "A label such as Ag1 counts that element's sites, in the structure's order.", "The formation energy is relative to fcc Ag, Cu's fitted energy, solid Br₂ and Cl₂'s fitted energy.", "Our list of phases has no other structure of this formula, so none was compared.", "r²SCAN+U can choose the wrong magnetic order, or give one to a crystal that really has none."], "caution": "Some of these results are doubtful; see the notes after them.", "structure": {"cell": {"a": 7.667, "c": 18.823}, "sites": [["Ag", "3a", 0, 0, 0], ["Ag", "9d", 0.5, 0, 0.5], ["Cu", "6c", 0, 0, 0.385], ["Br", "6c", 0, 0, 0.2541], ["Cl", "18h", 0.1658, 0.8342, 0.5828]], "relaxed_in": "r²SCAN+U (U = 3 eV on Cu)", "before_relaxation": {"source": "a calculated one from the Alexandria database", "space_group": "R-3m", "cell": {"a": 7.755, "c": 19.085}, "sites": [["Ag", "3a", 0, 0, 0], ["Ag", "9d", 0.5, 0, 0.5], ["Cu", "6c", 0, 0, 0.3838], ["Br", "6c", 0, 0, 0.253], ["Cl", "18h", 0.1639, 0.8361, 0.5838]]}}, "values": {"formation_energy_eV_per_atom": -0.582, "energy_above_hull_meV_per_atom": 50, "band_gap_eV": 0.0, "states_at_fermi_level_per_eV_per_atom": 0.67, "unenhanced_sommerfeld_coefficient_mJ_per_K2_per_mol_of_atoms": 1.59, "density_g_per_cm3": 4.84, "volume_Å3_per_atom": 22.82, "magnetic_order": "ferromagnetic", "kind_of_order_is_decided_in_this_method": true, "net_moment_μB_per_formula_unit": 1.0, "dimensions_of_bonding": 3, "is_polar": false, "nearest_neighbours_Å": {"Cu–Cl": 2.28, "Cu–Br": 2.46, "Ag–Cl": 2.71}, "neighbours": {"Ag1": "6 Cl at 2.73 Å [AgCl₆ octahedron]", "Ag2": "4 Cl at 2.71 Å and 2 Br at 2.76 Å [AgCl₄Br₂ octahedron]", "Cu": "3 Cl at 2.28 Å and 1 Br at 2.46 Å [CuCl₃Br tetrahedron, angles 105 to 113°]", "Br": "1 Cu at 2.46 Å and 3 Ag at 2.76 Å", "Cl": "1 Cu at 2.28 Å and 3 Ag (2 at 2.71 and 1 at 2.73 Å)"}, "shortest_distances_of_other_pairs_Å": {"Ag–Ag": 3.83}, "lowest_mixture_of_other_formulas": [{"formula": "CuCl2", "space_group": "C2/m", "share_of_atoms": 0.429, "formation_energy_eV_per_atom": -0.75, "structure_is_from": "the Materials Project"}, {"formula": "AgBr", "space_group": "Fm-3m", "share_of_atoms": 0.286, "formation_energy_eV_per_atom": -0.456, "structure_is_from": "the Materials Project"}, {"formula": "AgCl", "space_group": "Fm-3m", "share_of_atoms": 0.286, "formation_energy_eV_per_atom": -0.63, "structure_is_from": "the Materials Project"}], "energy_above_that_mixture_meV_per_atom": 50}, "notes_on_the_results": {"notes": ["Through its 6 Cl, Ag1 shares edges with 6 Ag, and corners with 6 Cu. Through its 2 Br and 4 Cl, Ag2 shares edges with 6 Ag, and corners with 6 Cu. Through its 1 Br and 3 Cl, Cu shares corners with 12 Ag.", "Occupations of the d shells' natural orbitals, out of 1 for each spin, with U = 3 eV on Cu: Cu, majority 1.00 × 2, 0.99 × 3 and minority 0.99 × 2, 0.94 × 2, 0.91.", "The electrons with a U may settle in several states, and this is the lowest that a search found in this cell.", "The crystal comes out as a metal with its U, which suits insulators: a U favours moments, and an order of charges or orbitals that would open a gap can be missed."]}, "run_times": {"relaxation_and_ground_state": ["The learned potential PET-MAD, first guess at the structure, which DFT may not use (14 atoms): 15 s on 4 vCPUs (AMD EPYC).", "r²SCAN+U single point, 13 runs (14 atoms): from 11 s (16 k-points, spin-polarised, light settings) to 38 s (4×4×4 k-mesh, spin-polarised, light settings) on 4 vCPUs (Intel Xeon), summing to 4.6 min.", "r²SCAN+U single point, 8 runs: from 9 s (14 atoms, 7×7×7 k-mesh) to 33 s (14 atoms, 50 k-points, spin-polarised, light settings) on 16 vCPUs (Intel Xeon), summing to 2.3 min.", "r²SCAN+U search for the lowest filling of the orbitals, 2 runs (14 atoms, 2×2×2 k-mesh, spin-polarised, light settings): 23 to 30 s each on 4 vCPUs (Intel Xeon).", "r²SCAN+U relaxation (14 atoms, 5×5×5 k-mesh, spin-polarised, 4 steps): 21 s on 16 vCPUs (Intel Xeon).", "r²SCAN+U single point with band energies, 2 runs (14 atoms, 7×7×7 k-mesh, spin-polarised): 21 s (bands at 3 k-points) and 50 s (bands at 101 k-points) on 16 vCPUs (Intel Xeon).", "Together these used 84 vCPU-minutes."]}}